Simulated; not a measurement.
{"formula": "YPd4In3", "space_group": "P4/mmm", "property": "Bader charges", "method": {"name": "r²SCAN, with Bader's analysis of the density", "program": "our DFT code", "known_error": "In our tests on over 100 crystals, our DFT code's and VASP's mean charges of an element differed by 0.01 e in the median, and by about 0.3 e at most, in perchlorates, where our DFT code's match a calculation with all the electrons."}, "notes": ["Sites are numbered by element in the order of the structure's list, and are given only where an element's atoms differ by 0.05 e or more.", "A Bader charge is not an oxidation state: in a salt it's usually smaller, and in an alloy it also counts how the atoms share the space.", "Our own script averages the atoms' charges, and gives any maximum of the density on a bond between two like atoms of a non-metal or metalloid to those atoms.", "Electrons between the atoms, as in an electride, count as an atom's unless the density has a maximum there."], "structure": {"cell": {"a": 4.683, "c": 6.706}, "sites": [["Y", "1a", 0, 0, 0], ["Pd", "4i", 0, 0.5, 0.2652], ["In", "1b", 0, 0, 0.5], ["In", "1c", 0.5, 0.5, 0], ["In", "1d", 0.5, 0.5, 0.5]], "relaxed_in": "r²SCAN", "starting_structure": "a calculated one from the Alexandria database"}, "values": {"mean_charges_e": {"Y": 1.75, "Pd": -0.78, "In": 0.46}, "charges_of_unlike_sites_e": {"In1": 0.49, "In2": 0.25, "In3": 0.65}, "mean_basin_volumes_Å3": {"Y": 14.1, "Pd": 20.1, "In": 17.6}}, "ground_state": {"method": "r²SCAN", "program": "our DFT code", "energy_above_hull_meV_per_atom": 33, "magnetic_order": "none"}, "repeats": [{"of": "Bader's analysis", "report": ["The program critic2 divided VASP's r²SCAN density of our DFT code's structure among the atoms by Bader's method.", "Bader charges, in e, as each element's mean: Y +1.74, Pd −0.78 and In +0.45.", "Where an element's atoms differ, their charges by site are: In1 +0.48, In2 +0.24 and In3 +0.64."]}], "run_times": {"this_property": ["Our DFT code, r²SCAN single point with Bader charges (8 atoms, 640 k-points): 20 s on 4 vCPUs (AMD EPYC)."]}}